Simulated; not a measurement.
{"material": "amorphous SiO₂/largely crystalline HfO₂ with an oxide layer of 75% Al and 25% Sc", "family": "dipole layers between amorphous silica and largely crystalline hafnia", "design": {"dopant": "Sc", "codopant": "Al", "share": 75}, "added_cations_1e14_per_cm2": {"Al": 5.44, "Sc": 1.81}, "method": "Learned potentials made this structure. NEP89 quenched the two films, and PET-MAD relaxed them, and then, with every mass set to 25 u, melted the middle of the stack at 5000 K, held it at 3200 K for 4.5 ps, cooled it to 1400 K in 9 ps and then to 100 K, and relaxed it. r²SCAN at 500 eV (PAW, Γ point, dipole correction) then relaxed it for up to 12 steps, towards 0.12 eV/Å. Atoms tagged 0 stayed where the potentials put them, and those tagged 2 moved as one body. The undoped stacks' and crystalline oxides' values were calculated beforehand in the DFT code, with the same PAW files. A threshold shift is the vacuum step of a blank, which is the same stack with a layer of HfO₂, less this stack's.", "check_against_measurements": "This method missed its check: for six elements, differences between mean shifts were 0.32 V off, where 0.25 was allowed and predicting no change gives 0.44. That supports a large change's direction, and not its size. The other quantities are unchecked. Measured with Al alone, in other stacks: +40 mV for each 10¹⁴/cm² (Suarez-Segovia et al., IEEE Electron Device Letters), and +0.12 V for 0.56 nm of its oxide (Zheng et al., IEEE Transactions on Electron Devices, 2022). Measured with Sc alone, in other stacks: −0.05 V for a whole film of its oxide, with fixed charge taken out (Adachi et al., ECS Transactions 11(4), 157, 2007).", "limits": "There is no silicon channel, gate metal or fixed charge, and the layer was put at the interface by hand. The potentials have no explicit long-range electrostatics. PET-MAD's energies favour large dipoles more than r²SCAN's do, so it probably exaggerates differences between layers. The slab's free faces can set its gap. The melt's height is fixed by an assumed volume for each oxide, which the added thickness mostly repeats.", "note": "This is one small glass. Its step scatters from glass to glass by 0.6 to 1.2 V, depending on the layer, so only the mean of many is a prediction. A state's shares are as the DFT code divides it among the atoms, and another division would give other shares.", "zero_of_the_shifts": "The blank only adds HfO₂ to HfO₂, which should shift nothing, yet its vacuum step lies 0.26 ± 0.05 V from that of the stack with no layer, for an unknown cause. So the zero of these shifts is unsure by about that much, and those from the blank were mostly more negative than the measured ones.", "threshold_shift_of_all_cells_V": {"mean": 0.098, "standard_error": 0.076, "cells": 128, "mean_from_the_stack_with_no_layer": 0.363}, "r2SCAN": {"vacuum_step_hafnia_less_silica_eV": -1.597, "slab_gap_eV": 3.785, "highest_filled_state_shares": {"O": 0.93, "Si": 0.0, "Hf": 0.01, "Al": 0.05, "Sc": 0.0}, "lowest_empty_state_shares": {"O": 0.39, "Si": 0.0, "Hf": 0.61, "Al": 0.0, "Sc": 0.0}, "threshold_shift_V": -0.029, "largest_force_left_eV_per_angstrom": 0.045, "dopants": {"Al": {"effective_coordination_number": 3.76, "oxygen_bond_angstrom": 1.773, "share_of_its_oxygens_on_Si": 0.52, "share_of_its_oxygens_on_Hf": 0.48}, "Sc": {"effective_coordination_number": 4.65, "oxygen_bond_angstrom": 2.031, "share_of_its_oxygens_on_Si": 0.44, "share_of_its_oxygens_on_Hf": 0.56}}, "Si_O_Si_bridges": 40, "oxygens_on_one_Si": 16, "O_O_bonds": 0}, "structure_from_the_learned_potentials": {"cell_angstrom": [10.5, 10.5, 29.0], "elements": "O O O Si O Si Si Si O O O O O O Si O Si Si O O O O O O Si O Si O O Si Si Si O Si O O O Si Si O O O O O O O O Si O O O Si O Si O O O O O O Si O Si O Si O Si O Si O Si O O O O O O O Hf O O O O O O Hf Hf Hf O Hf O Hf O O Hf O O O O O O O O O O Hf O O Hf O O O O Hf O Hf Hf O O O O Hf O Hf O O Hf O O O Hf Hf O O Hf Hf Hf Hf O Hf Hf O O Hf Al O Al O O Sc Al Sc O Al O O O Al Al O O O O O", "tags": "10100011111111100111100011000101010111110011101110101110000000100111000011211211212212221111122212121121122211221111222221211221111121222221222111111111111111111111", "positions_angstrom": [[5.826, 9.8, 10.041], [4.009, 0.845, 5.989], [3.045, 1.576, 13.33], [4.506, 9.771, 6.104], [3.148, 3.468, 6.456], [2.521, 4.906, 7.053], [2.608, 6.076, 9.664], [8.963, 2.981, 9.493], [6.11, 0.99, 11.956], [7.687, 3.129, 10.441], [8.804, 1.16, 13.263], [1.734, 8.029, 12.412], [1.832, 7.486, 9.294], [9.929, 8.678, 13.444], [5.67, 4.133, 14.035], [4.399, 2.02, 8.349], [7.486, 9.611, 6.296], [3.911, 2.295, 9.864], [4.05, 4.024, 13.724], [2.392, 2.841, 9.993], [0.677, 0.015, 12.017], [7.993, 0.663, 6.154], [10.472, 0.589, 6.539], [8.596, 8.468, 5.881], [5.001, 0.03, 11.212], [8.794, 6.207, 14.593], [9.773, 7.464, 6.437], [3.448, 8.718, 5.393], [9.188, 4.302, 8.567], [1.348, 3.635, 10.905], [3.411, 1.947, 7.052], [7.598, 0.421, 12.296], [0.634, 7.739, 5.548], [2.721, 3.095, 13.665], [2.069, 1.305, 7.71], [4.22, 9.599, 12.266], [3.85, 7.331, 13.983], [0.403, 8.917, 12.133], [2.154, 2.377, 16.473], [8.523, 0.451, 10.962], [2.666, 6.396, 6.345], [0.243, 10.16, 8.934], [10.301, 8.341, 10.722], [1.404, 5.152, 10.349], [1.632, 3.569, 12.488], [9.349, 5.873, 6.364], [3.812, 0.867, 10.56], [2.332, 7.744, 13.92], [1.249, 6.908, 14.763], [8.902, 1.745, 8.432], [4.974, 3.214, 10.612], [9.834, 4.478, 7.078], [3.863, 6.317, 10.629], [6.366, 3.932, 11.004], [10.299, 2.788, 10.667], [1.863, 9.152, 7.233], [10.144, 7.732, 8.014], [6.03, 9.548, 5.523], [9.42, 3.087, 6.273], [0.948, 4.583, 7.227], [9.185, 1.55, 6.832], [3.348, 5.159, 8.41], [5.475, 6.659, 10.479], [7.209, 9.273, 7.858], [2.166, 7.961, 6.119], [6.362, 5.324, 10.221], [0.436, 8.441, 9.24], [0.157, 5.958, 17.96], [1.078, 0.036, 7.594], [4.611, 9.432, 7.702], [5.838, 8.989, 8.656], [5.655, 7.423, 9.045], [9.582, 8.432, 16.019], [6.154, 2.795, 14.814], [1.696, 4.304, 23.555], [1.039, 9.539, 17.671], [5.811, 7.734, 20.02], [4.135, 0.794, 23.605], [8.762, 9.976, 14.835], [7.357, 9.625, 13.237], [1.731, 2.557, 21.598], [2.212, 9.346, 14.539], [1.695, 0.803, 23.551], [6.948, 7.798, 23.555], [0.478, 0.815, 19.85], [5.572, 4.298, 22.081], [0.324, 4.3, 22.079], [8.241, 6.047, 23.179], [3.176, 4.2, 19.808], [10.056, 0.791, 17.823], [5.686, 6.037, 17.991], [7.134, 6.064, 19.408], [5.842, 4.304, 19.957], [4.138, 4.296, 23.605], [5.572, 0.796, 22.082], [9.385, 0.799, 23.607], [9.95, 0.691, 15.871], [1.733, 9.548, 21.597], [8.795, 3.787, 16.377], [9.388, 4.298, 23.605], [0.664, 4.241, 19.956], [3.16, 5.997, 18.012], [9.704, 2.551, 21.789], [6.096, 5.372, 14.976], [8.347, 4.438, 19.138], [8.239, 9.546, 23.181], [9.709, 9.552, 21.791], [4.456, 2.546, 21.792], [7.168, 9.437, 19.522], [3.241, 3.048, 17.484], [6.982, 6.049, 21.596], [9.707, 6.049, 21.786], [3.065, 7.996, 19.677], [7.128, 2.66, 19.476], [6.072, 2.999, 17.748], [1.672, 5.957, 19.433], [8.238, 2.548, 23.182], [4.457, 9.545, 21.789], [6.984, 9.543, 21.598], [6.947, 4.3, 23.552], [1.697, 7.797, 23.549], [7.387, 2.448, 16.277], [1.733, 6.045, 21.593], [4.477, 4.39, 18.311], [2.558, 0.878, 16.158], [4.458, 6.046, 21.789], [0.321, 0.802, 22.082], [6.667, 8.069, 15.325], [3.041, 0.828, 19.468], [8.356, 7.642, 19.58], [1.978, 9.687, 19.551], [1.989, 2.569, 19.486], [9.389, 7.796, 23.602], [8.88, 9.739, 18.439], [0.324, 7.798, 22.077], [5.576, 7.796, 22.082], [2.988, 6.046, 23.177], [2.987, 2.548, 23.18], [4.137, 7.796, 23.606], [9.726, 7.862, 18.051], [2.989, 9.545, 23.179], [6.981, 2.547, 21.599], [6.944, 0.797, 23.552], [4.442, 7.668, 18.323], [2.27, 9.689, 16.306], [5.98, 7.392, 11.786], [9.224, 4.909, 17.609], [7.329, 0.408, 15.95], [0.536, 7.807, 19.796], [5.533, 8.275, 13.459], [10.065, 7.304, 14.663], [5.748, 9.634, 16.143], [5.976, 9.1, 18.042], [9.91, 1.149, 11.755], [4.819, 10.075, 14.592], [8.184, 6.396, 17.325], [8.426, 1.845, 18.214], [3.426, 10.455, 13.671], [7.388, 6.435, 15.55], [1.949, 3.221, 15.116], [3.679, 8.883, 16.946], [0.93, 2.38, 17.623], [6.347, 0.807, 19.912], [6.441, 4.129, 12.59]]}, "structure_after_r2SCAN": {"cell_angstrom": [10.5, 10.5, 29.0], "elements": "O O O Si O Si Si Si O O O O O O Si O Si Si O O O O O O Si O Si O O Si Si Si O Si O O O Si Si O O O O O O O O Si O O O Si O Si O O O O O O Si O Si O Si O Si O Si O Si O O O O O O O Hf O O O O O O Hf Hf Hf O Hf O Hf O O Hf O O O O O O O O O O Hf O O Hf O O O O Hf O Hf Hf O O O O Hf O Hf O O Hf O O O Hf Hf O O Hf Hf Hf Hf O Hf Hf O O Hf Al O Al O O Sc Al Sc O Al O O O Al Al O O O O O", "tags": "10100011111111100111100011000101010111110011101110101110000000100111000011211211212212221111122212121121122211221111222221211221111121222221222111111111111111111111", "positions_angstrom": [[5.867, 9.807, 10.03], [4.009, 0.845, 5.989], [3.187, 1.461, 13.302], [4.506, 9.771, 6.104], [3.148, 3.468, 6.456], [2.521, 4.906, 7.053], [2.613, 6.067, 9.668], [8.984, 2.974, 9.494], [6.145, 0.942, 11.97], [7.708, 3.109, 10.442], [8.805, 1.077, 13.262], [1.811, 7.955, 12.294], [1.842, 7.47, 9.272], [10.006, 8.475, 13.399], [5.732, 4.108, 13.994], [4.399, 2.02, 8.349], [7.486, 9.611, 6.296], [3.916, 2.246, 9.868], [4.108, 3.94, 13.743], [2.408, 2.819, 9.964], [0.694, -0.063, 12.052], [7.993, 0.663, 6.154], [10.472, 0.589, 6.539], [8.596, 8.468, 5.881], [5.033, 0.003, 11.206], [8.92, 5.97, 14.47], [9.773, 7.464, 6.437], [3.448, 8.718, 5.393], [9.188, 4.302, 8.567], [1.376, 3.598, 10.901], [3.411, 1.947, 7.052], [7.642, 0.365, 12.253], [0.634, 7.739, 5.548], [2.81, 2.971, 13.63], [2.069, 1.305, 7.71], [4.296, 9.515, 12.237], [3.966, 7.167, 13.798], [0.455, 8.83, 12.098], [2.266, 2.112, 16.379], [8.574, 0.441, 10.929], [2.666, 6.396, 6.345], [0.243, 10.16, 8.934], [10.311, 8.306, 10.696], [1.432, 5.128, 10.381], [1.714, 3.452, 12.472], [9.349, 5.873, 6.364], [3.818, 0.81, 10.555], [2.447, 7.574, 13.763], [1.395, 6.675, 14.578], [8.902, 1.745, 8.432], [4.98, 3.131, 10.656], [9.834, 4.478, 7.078], [3.872, 6.308, 10.632], [6.368, 3.892, 10.963], [10.329, 2.765, 10.664], [1.863, 9.152, 7.233], [10.144, 7.732, 8.014], [6.03, 9.548, 5.523], [9.42, 3.087, 6.273], [0.948, 4.583, 7.227], [9.185, 1.55, 6.832], [3.348, 5.159, 8.41], [5.484, 6.598, 10.425], [7.209, 9.273, 7.858], [2.166, 7.961, 6.119], [6.306, 5.239, 10.109], [0.451, 8.438, 9.22], [0.285, 5.653, 17.857], [1.078, 0.036, 7.594], [4.611, 9.432, 7.702], [5.838, 8.989, 8.656], [5.655, 7.423, 9.045], [9.72, 8.109, 15.949], [6.28, 2.784, 14.758], [1.841, 3.971, 23.44], [1.172, 9.256, 17.563], [5.927, 7.404, 19.912], [4.28, 0.462, 23.49], [8.718, 9.599, 14.774], [7.426, 9.494, 13.089], [1.876, 2.224, 21.484], [2.327, 9.13, 14.466], [1.84, 0.471, 23.437], [7.093, 7.465, 23.441], [0.63, 0.491, 19.751], [5.718, 3.965, 21.967], [0.47, 3.967, 21.965], [8.386, 5.714, 23.065], [3.313, 3.876, 19.704], [10.174, 0.478, 17.694], [5.812, 5.716, 17.887], [7.259, 5.746, 19.306], [5.974, 3.977, 19.846], [4.283, 3.964, 23.491], [5.717, 0.463, 21.968], [9.531, 0.467, 23.493], [9.952, 0.344, 15.779], [1.878, 9.215, 21.483], [8.974, 3.514, 16.245], [9.534, 3.966, 23.49], [0.792, 3.91, 19.838], [3.286, 5.688, 17.919], [9.849, 2.218, 21.675], [6.15, 5.379, 14.903], [8.472, 4.137, 19.007], [8.384, 9.214, 23.066], [9.854, 9.219, 21.677], [4.601, 2.214, 21.677], [7.304, 9.105, 19.41], [3.379, 2.729, 17.386], [7.128, 5.716, 21.482], [9.852, 5.716, 21.672], [3.21, 7.693, 19.592], [7.261, 2.337, 19.34], [6.22, 2.704, 17.62], [1.796, 5.628, 19.322], [8.383, 2.216, 23.068], [4.603, 9.213, 21.675], [7.129, 9.21, 21.484], [7.092, 3.968, 23.438], [1.842, 7.464, 23.434], [7.543, 2.215, 16.116], [1.879, 5.712, 21.478], [4.614, 4.073, 18.205], [2.669, 0.621, 16.011], [4.603, 5.713, 21.675], [0.467, 0.469, 21.967], [6.99, 8.029, 15.206], [3.191, 0.512, 19.352], [8.488, 7.317, 19.497], [2.12, 9.378, 19.439], [2.126, 2.243, 19.384], [9.534, 7.464, 23.487], [9.015, 9.434, 18.368], [0.47, 7.465, 21.962], [5.721, 7.463, 21.968], [3.134, 5.713, 23.063], [3.133, 2.215, 23.066], [4.283, 7.463, 23.491], [9.852, 7.557, 17.97], [3.134, 9.212, 23.065], [7.126, 2.214, 21.485], [7.09, 0.464, 23.438], [4.566, 7.346, 18.233], [2.402, 9.435, 16.226], [6.09, 7.297, 11.706], [9.352, 4.622, 17.488], [7.354, 0.205, 15.86], [0.682, 7.489, 19.686], [5.646, 8.158, 13.364], [10.21, 7.046, 14.551], [5.818, 9.461, 16.131], [6.186, 8.666, 17.9], [9.943, 1.095, 11.783], [4.899, 9.873, 14.568], [8.308, 6.117, 17.218], [8.57, 1.56, 18.09], [3.511, 10.328, 13.669], [7.555, 6.293, 15.453], [2.019, 3.021, 15.076], [3.805, 8.658, 16.92], [1.052, 2.061, 17.522], [6.481, 0.475, 19.772], [6.461, 4.157, 12.539]]}, "run_times": ["melt and quench of 2 cells with the learned potential PET-MAD, 64 runs (164 atoms): 2,439 to 7,395 s each on 4 vCPUs (AMD EPYC, Intel Xeon).", "r²SCAN relaxation, 128 runs (164 atoms): 96 to 941 s each on 16 vCPUs (AMD EPYC, Intel Xeon).", "HSE06 single point, 4 runs (164 atoms): 360 to 808 s each on 16 vCPUs (AMD EPYC, Intel Xeon)."]}